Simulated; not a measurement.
{"formula": "LiNdP4O12", "space_group": "C2/c", "property": "electric field gradients and quadrupole couplings", "method": {"name": "r²SCAN", "program": "our DFT code", "known_error": "In our tests on 74 crystals, 83 quadrupole couplings of various elements lay typically 10% from the measured ones, and within 25% four times in five, though small ones can be far off."}, "notes": ["The gradients are for atoms at rest. Vzz is the tensor's principal value of largest size. A coupling is the size of eQVzz/h, for the isotope's tabulated quadrupole moment Q (Stone, IAEA, INDC(NDS)-0833, 2021). A site's number counts its element's sites in the structure's order.", "Any hyperfine field from the 4f moments of Nd is left out.", "The remaining notes are on the crystal's structure and ground state.", "Nd is calculated as trivalent, with its 4f electrons held in the core, so their moment and levels are left out. Its PAW file is pslibrary's, regenerated with an added f projector that was set by agreement with VASP.", "The gap in r²SCAN is usually too narrow, but the 4f levels that are left out, above all Pr's and Tb's, can really lie inside a wide gap, and make the real one narrower still."], "caution": "The crystal's structure or ground state is in some doubt; see the notes after the results.", "structure": {"cell": {"a": 16.485, "b": 7.066, "c": 9.796, "beta": 126.36}, "sites": [["Li", "4e", 0, 0.2023, 0.25], ["Nd", "4e", 0, 0.7003, 0.25], ["P", "8f", 0.1384, 0.0574, 0.1643], ["P", "8f", 0.1486, 0.3423, 0.5966], ["O", "8f", 0.0655, 0.006, 0.2024], ["O", "8f", 0.0738, 0.4024, 0.4168], ["O", "8f", 0.1144, 0.2207, 0.0502], ["O", "8f", 0.1305, 0.3861, 0.7248], ["O", "8f", 0.1599, 0.1179, 0.5879], ["O", "8f", 0.2438, 0.0864, 0.3454]], "relaxed_in": "r²SCAN", "starting_structure": "a measured one from the Crystallography Open Database"}, "values": {"sites": {"Li": {"Vzz_1e21_V_per_m2": -0.129, "asymmetry": 0.28, "Vzz_axis": "along b", "isotope": "7Li", "quadrupole_coupling_size_MHz": 0.125, "highest_NQR_line_MHz": 0.063}, "Nd": {"Vzz_1e21_V_per_m2": null}, "P1": {"Vzz_1e21_V_per_m2": -6.85, "asymmetry": 0.64}, "P2": {"Vzz_1e21_V_per_m2": -7.19, "asymmetry": 0.6}, "O1": {"Vzz_1e21_V_per_m2": 8.75, "asymmetry": 0.27, "isotope": "17O", "quadrupole_coupling_size_MHz": 5.42, "highest_NQR_line_MHz": 1.6}, "O2": {"Vzz_1e21_V_per_m2": 8.61, "asymmetry": 0.16, "isotope": "17O", "quadrupole_coupling_size_MHz": 5.33, "highest_NQR_line_MHz": 1.59}, "O3": {"Vzz_1e21_V_per_m2": 8.51, "asymmetry": 0.07, "isotope": "17O", "quadrupole_coupling_size_MHz": 5.26, "highest_NQR_line_MHz": 1.58}, "O4": {"Vzz_1e21_V_per_m2": 8.09, "asymmetry": 0.23, "isotope": "17O", "quadrupole_coupling_size_MHz": 5.01, "highest_NQR_line_MHz": 1.49}, "O5": {"Vzz_1e21_V_per_m2": 13.4, "asymmetry": 0.33, "isotope": "17O", "quadrupole_coupling_size_MHz": 8.28, "highest_NQR_line_MHz": 2.43}, "O6": {"Vzz_1e21_V_per_m2": 13.6, "asymmetry": 0.34, "isotope": "17O", "quadrupole_coupling_size_MHz": 8.43, "highest_NQR_line_MHz": 2.47}}}, "ground_state": {"method": "r²SCAN", "program": "our DFT code", "energy_above_hull_meV_per_atom": 0, "magnetic_order_without_4f_moments": "none"}, "notes_on_the_results": {"notes": ["In 10²¹ V/m², Vzz comes out as −5.47 (asymmetry 0.42) at Nd. That isn't given as a value, since the 4f electrons are frozen as a round shell, which leaves out their own gradient.", "The remaining notes are on the crystal's structure and ground state.", "Learned potentials relaxed some other structures of this formula and put them higher, and DFT didn't calculate them, so one may still be lower."]}, "run_times": {"this_property": ["Our DFT code, r²SCAN single point with electric field gradients (36 atoms, 96 k-points): 16 s on 16 vCPUs (AMD EPYC)."]}}